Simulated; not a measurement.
{"formula": "Ba2YCr3O7", "space_group": "Pmmm", "property": "lattice thermal conductivity", "of": {"temperature_K": 300}, "method": {"name": "the phonons' Boltzmann equation with three-phonon, four-phonon and isotope scattering but none by spins, and wave-like tunnelling between branches, on forces from r²SCAN+U", "program": "The DFT code, phono3py 4.13 and FourPhonon 1.3, with our own scripts for the force constants", "known_error": "In our test of r²SCAN near 300 K on 44 crystals that are bonded in three dimensions, it lay typically 13% above single crystals' measured values and 50% above polycrystals', and one in ten was off by a factor of 2. None of those was a metal or a magnet, or held hydrogen."}, "notes": ["The crystal is taken as perfectly ordered, and any mixing of its elements on one kind of site, as in a solid solution, would usually lower the conductivity, and greatly if their masses differ widely.", "The conductivity is a mean over directions, for the perfect lattice as it is at 0 K, whether or not that survives to this temperature.", "The force constants were fitted to the forces in 54 randomly displaced supercells, with Born charges found by perturbation theory with PBEsol+U, on the crystal as relaxed in that, with a U of 2.8 eV on Cr.", "The forces are those of the antiferromagnetic state that was calculated, at 0 K. Heat that the spins carry is left out, and so is their scattering of phonons. That scattering would lower the lattice's part, above all where the spins are disordered. In our test at 300 K, MnF₂, MnO and MnTe, and NiO and Fe₂O₃ with a U, came out at 0.7 to 1.4 times their measured conductivities, but Cr₂O₃ at 3.4 times.", "The strongest bonds set the cubic forces' share, which says little of a loosely held atom.", "The carriers' medians are weighted by the heat that each mode carries, and that of the free path needn't be the product of the other two. These medians follow whichever modes still carry the heat, so more scattering can raise them.", "Branches are counted from the lowest at each wavevector.", "The phonons' mesh has 605 wavevectors, and a listed mode's share of the heat is that of all its equivalent wavevectors together. The modes nearest Γ also stand for the longer waves that the mesh misses, so their shares, and those of the lowest frequencies, depend on the mesh.", "Tunnelling between branches is in the conductivity, and is left out of the shares of the heat and of the medians.", "An element's sites are numbered in the order in which the structure lists them.", "The heat capacity and the diffusivity too are the vibrations' alone.", "Wavevectors q are in the reciprocal axes of the conventional cell.", "The remaining notes are on the crystal's structure and ground state.", "In our tests on oxides, the gap in r²SCAN with a U missed measured ones by 0.5 eV on average, and was about as often too wide as too narrow.", "r²SCAN+U can choose the wrong magnetic order, or give one to a crystal that really has none."], "caution": "The crystal's structure or ground state is in some doubt; see the notes after the results.", "structure": {"cell": {"a": 3.884, "b": 3.96, "c": 11.391}, "sites": [["Ba", "2q", 0, 0, 0.3191], ["Y", "1a", 0, 0, 0], ["Cr", "1h", 0.5, 0.5, 0.5], ["Cr", "2t", 0.5, 0.5, 0.1471], ["O", "1d", 0.5, 0, 0.5], ["O", "2r", 0, 0.5, 0.1246], ["O", "2s", 0.5, 0, 0.125], ["O", "2t", 0.5, 0.5, 0.3233]], "relaxed_in": "r²SCAN+U (U = 1 eV on Cr)", "starting_structure": "a calculated one from the Materials Project"}, "values": {"conductivity_W_per_m_K": 5.7, "conductivity_by_axis_W_per_m_K": {"a": 5.8, "b": 6.7, "c": 4.7}, "isotopically_pure_conductivity_W_per_m_K": 5.8, "conductivity_in_100_nm_grains_W_per_m_K": 4.2, "conductivity_by_axis_within_one_100_nm_grain_W_per_m_K": {"a": 4.3, "b": 5.0, "c": 3.3}, "frequency_below_which_heat_is_carried_in_100_nm_grains_cm-1": {"50%": 108, "90%": 363}, "percent_of_heat_by_the_lowest_three_branches_in_100_nm_grains": 42, "lattice_thermal_diffusivity_mm2_per_s": 2.3, "isochoric_heat_capacity_MJ_per_m3_K": 2.52, "heat_carriers": {"median_free_path_nm": 16, "median_speed_km_per_s": 3.1, "median_lifetime_ps": 7.4, "percent_of_heat_capacity_that_carries_half_the_heat": 1.4}, "frequency_below_which_heat_is_carried_cm-1": {"50%": 74, "90%": 334}, "percent_of_heat_by_frequency_cm-1": {"0 to 50": 26, "50 to 100": 35, "100 to 150": 8, "150 to 200": 7, "200 to 250": 8, "250 to 300": 4, "300 to 350": 4, "350 to 400": 2, "400 to 450": 1, "450 to 500": 2, "over 500": 3}, "percent_of_heat_by_branch": {"1": 17, "2": 20, "3": 18, "4": 4, "5": 4, "6": 1, "7 to 39": 36}, "modes_that_carry_the_most_heat": [{"branch": 3, "at": "q = (0, 0, 1/5)", "equivalent_wavevectors": 2, "frequency_cm-1": 36, "speed_km_per_s": 6.1, "lifetime_ps": 37, "percent_of_heat": 2.8}, {"branch": 3, "at": "q = (1/11, 0, 0)", "equivalent_wavevectors": 2, "frequency_cm-1": 51, "speed_km_per_s": 5.7, "lifetime_ps": 29, "percent_of_heat": 2.8}, {"branch": 3, "at": "q = (0, 1/11, 1/5)", "equivalent_wavevectors": 4, "frequency_cm-1": 61, "speed_km_per_s": 5.8, "lifetime_ps": 17, "percent_of_heat": 2.6}, {"branch": 3, "at": "q = (0, 1/11, 0)", "equivalent_wavevectors": 2, "frequency_cm-1": 53, "speed_km_per_s": 6.5, "lifetime_ps": 21, "percent_of_heat": 2.6}, {"branch": 1, "at": "q = (0, 1/11, 0)", "equivalent_wavevectors": 2, "frequency_cm-1": 27, "speed_km_per_s": 3.5, "lifetime_ps": 54, "percent_of_heat": 2.0}, {"branch": 3, "at": "q = (1/11, 0, 1/5)", "equivalent_wavevectors": 4, "frequency_cm-1": 58, "speed_km_per_s": 5.2, "lifetime_ps": 15, "percent_of_heat": 1.9}, {"branch": 2, "at": "q = (0, 0, 1/5)", "equivalent_wavevectors": 2, "frequency_cm-1": 22, "speed_km_per_s": 3.6, "lifetime_ps": 71, "percent_of_heat": 1.9}, {"branch": 2, "at": "q = (1/11, 0, 0)", "equivalent_wavevectors": 2, "frequency_cm-1": 32, "speed_km_per_s": 3.9, "lifetime_ps": 40, "percent_of_heat": 1.9}], "heat_capacity_weighted_anharmonic_linewidth_percent_of_frequency": 2.0, "cubic_forces_at_classical_thermal_displacements_percent_of_harmonic": 15, "four_phonon_percent_of_heat_carrying_phonons_scattering": 5, "tunnelling_percent_of_conductivity": 7}, "ground_state": {"method": "r²SCAN+U", "program": "dft", "energy_above_hull_meV_per_atom": 54, "magnetic_order": "antiferromagnetic"}, "notes_on_the_results": {"notes": ["The conductivity would be 5% higher without four-phonon scattering, and 1% lower in the relaxation-time approximation.", "Our own correction for the longest sound waves, which phono3py's mesh samples poorly, gives 13% of the conductivity.", "The grains' walls are taken to scatter every phonon. The conductivity in grains includes 0.38 W/(m K) of tunnelling, which was calculated again with the walls' scattering added to the modes' widths. The values by axis within one grain include tunnelling.", "Tunnelling isn't calculated again for the mean values without four-phonon scattering and with one isotope of each element, but is held at 0.38 W/(m K).", "By the fitted force constants, the lowest optical mode at Γ is 72 cm⁻¹, moving the atoms mostly along a, with 88% of its kinetic energy on Ba; and the lowest mode of the waves that double the cell, at q = (0, 0, 1/2), is 40 cm⁻¹, moving the atoms mostly along a, with 36% of its kinetic energy on Ba, 23% on Y, 22% on Cr (22% on Cr2) and 19% on O. Under 40 cm⁻¹ the fit can be off by tens of cm⁻¹, and can hide a weak instability. A mode can be low because its atoms are heavy, so these shares needn't show which atom is held most loosely.", "A separate calculation of its harmonic spectrum, by frozen waves, found no imaginary mode at its own wavevectors.", "The remaining notes are on the crystal's structure and ground state.", "The lowest calculated mixture of competing phases rests on the fitted energy of Cr, with which that metal's compounds are usually off by 0.1 eV for each of its atoms, and seldom by over 0.3. Alloys and other metal-rich compounds of Cr are left out in r²SCAN+U, and one of them might lower the mixture."]}, "run_times": {"this_property": ["Drawing of randomly displaced supercells: 2 s on 4 vCPUs (AMD EPYC).", "r²SCAN+U single point, 58 runs (spin-polarised): from 34 s (104 atoms, 4 k-points) to 3.0 min (130 atoms, 10 k-points) on 16 vCPUs (AMD EPYC), summing to 86 min.", "PBEsol+U single point, 2 runs (26 atoms, 32 k-points, spin-polarised): 25 to 26 s each on 4 vCPUs (AMD EPYC).", "PBEsol+U single point (26 atoms, 144 k-points, spin-polarised): 21 s on 16 vCPUs (AMD EPYC).", "PBEsol+U search for the lowest filling of the orbitals (26 atoms, 8 k-points, spin-polarised, light settings): 17 s on 4 vCPUs (AMD EPYC).", "PBEsol+U relaxation (26 atoms, 72 k-points, spin-polarised, 6 steps): 29 s on 16 vCPUs (AMD EPYC).", "PBEsol+U single point with band energies, 2 runs (26 atoms, 144 k-points, spin-polarised): 22 s (bands at 24 k-points) and 25 s (bands at 40 k-points) on 16 vCPUs (AMD EPYC).", "PBEsol+U DFPT permittivity and Born charges with their ground state (26 atoms, 64 k-points, 216-point k-mesh for the density and further k-points of its own for the field's response, spin-polarised): 2.7 min on 32 vCPUs (AMD EPYC).", "phono3py and FourPhonon, phonon Boltzmann transport with three-phonon scattering and randomly sampled four-phonon processes, after a fit of force constants to given forces (13 atoms, 605 three-phonon q-points): 5.9 min on 16 vCPUs (AMD EPYC).", "Together these used 27 vCPU-hours."]}}